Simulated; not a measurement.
{"material": "AlN with Sc on 25% of the cation sites, as a (0001) film at -2% biaxial strain", "wanted": "its permittivity, stiffness and piezoelectric constants", "series": ["AlN with n Sc on cation sites, in a cell of 48 formula units, as a film at -2% strain: the number n changes", "AlN with 12 Sc on cation sites, in a cell of 48 formula units, as a film: the strain changes"], "method": "Plane-wave PAW DFT in our DFT code, at 0 K, in a neutral periodic cell of 48 formula units, Al36Sc12N48, with a smooth cutoff centred at 570 eV (510 in HSE06). Structures were searched with the learned potential PET-MAD, and relaxed on the forces of r²SCAN+rVV10. The cations are in one fixed quasi-random arrangement. The film is a bulk cell with no surfaces, whose plane is held at this strain from the same composition's stress-free wurtzite phase (positive is tensile). Its height is free. Values in r²SCAN, PBEsol and LDA are each relaxed again in that functional, on its own lattice. Gaps are between the last filled and the first empty level on four k-points that include Γ, after a search for lower electronic states, and HSE06's are on the r²SCAN+rVV10 structures. Optical permittivities and Born charges are by perturbation theory, on k-points that our DFT code refines. The ions' harmonic response, the stiffness and the Berry phases are by finite differences on the k-point (¼, ¼, ¼).", "definitions": "Permittivities are relative and at fixed strain, stiffnesses are at fixed field, and piezoelectric constants are the proper ones. All are those of one domain, with no part from moving walls, hopping defects or a change of phase. Axis 3 is c, from a cation to the anion that it bonds along c, and the tensors are averaged about it. d33f = e33/C33 and e31f = e31 − e33·C13/C33 are a clamped film's, kt² = e33²/(e33² + ε₀·ε33·C33), and the sound speed is the longitudinal one at open circuit. Stiffnesses are the slopes of the stress in the strained state, and C13 is that of σ3. The effective polar frequency is that at which one vibration with all the Born charges' strength would give the ions' part of the permittivity. The shifts are means along axis 3, for a field or a strain along it, and linearity is tested only there. Coordinations are Hoppe's effective ones.", "known_errors": ["Mean errors of r²SCAN+rVV10 against measurements at room temperature, with marks that were set beforehand: undoped wurtzites' stiffness, 5% on 15 values (mark 10%); undoped wurtzites' piezoelectric constants, 17% on 6 values (mark 20%); undoped wurtzites' static permittivity, 8% on 5 values (mark 15%); AlScN's stiffness, 5% on 14 values (mark 10%) and 8% on 6 changes with doping (mark 50%); AlScN's piezoelectric constants e, 10% on 11 values (mark 20%) and 22% on 2 changes with doping (mark 50%); AlScN's piezoelectric constants d, 13% on 7 values (mark 30%); d33 in wurtzite alloys other than AlScN, 57% on 4 values (mark 30%), which misses; their gain in d33, 37% on 6 changes with doping (mark 50%); AlN alloys' coupling, 36% on 7 values (mark 30%) and 65% on 2 changes with doping (mark 50%), which misses; AlN alloys' sound speed, 6% on 5 values (mark 7%) and 20% on 3 changes with doping (mark 50%); AlN alloys' static permittivity, 19% on 8 values (mark 20%); wurtzites' optical permittivity, 12% on 11 values (mark 10%) and 37% on 5 changes with doping (mark 50%), which misses.", "For AlN and its alloys alone, the sizes were off by these amounts: static permittivity −35 to +15% (9 values); constants e −13 to +24% (14 values); constants d −22 to +28% (9 values); coupling −4 to +94% (7 values); stiffness −16 to +14% (19 values); optical permittivity −6 to −3% (3 values).", "Most alloys' measured values are films' or resonators', and laboratories differ by up to about half, so that error may not all be the method's. Strained films, GaN's piezoelectric constants and hosts other than AlN, GaN and ZnO weren't checked against measurements.", "Against denser k-meshes, in three alloys, the semilocal permittivities, stiffnesses and e33 moved by 0.2% at most, and the shears' e by under 2%.", "In 8 polar cells VASP, along our DFT code's patterns of shifts, differed on average by 12.6% in the ions' part of ε33, 1.2% in e33 and 0.3% in C33.", "In 12 nitride alloys, the standard deviation between two or three quasi-random arrangements was 0 to 8% in e33, 1 to 12% in d33f and 0 to 5% in ε33."], "phases": {"wurtzite": {"static_permittivity_33": {"r²SCAN+rVV10": 10.96, "r²SCAN": 10.99, "PBEsol": 11.65, "LDA": 11.43}, "static_permittivity_11": {"r²SCAN+rVV10": 8.83, "r²SCAN": 8.85, "PBEsol": 9.38, "LDA": 9.21}, "optical_permittivity_33": {"r²SCAN+rVV10": 4.98, "r²SCAN": 4.96, "PBEsol": 5.43, "LDA": 5.37}, "optical_permittivity_11": {"r²SCAN+rVV10": 4.77, "r²SCAN": 4.75, "PBEsol": 5.18, "LDA": 5.12}, "e33_C_per_m2": {"r²SCAN+rVV10": 1.66, "r²SCAN": 1.59, "PBEsol": 1.72, "LDA": 1.83}, "e31_C_per_m2": {"r²SCAN+rVV10": -0.77, "r²SCAN": -0.75, "PBEsol": -0.79, "LDA": -0.82}, "e15_C_per_m2": {"r²SCAN+rVV10": -0.42, "r²SCAN": -0.4, "PBEsol": -0.42, "LDA": -0.44}, "d33f_pm_per_V": {"r²SCAN+rVV10": 5.49, "r²SCAN": 5.25, "PBEsol": 6.19, "LDA": 6.37}, "e31f_C_per_m2": {"r²SCAN+rVV10": -1.51, "r²SCAN": -1.44, "PBEsol": -1.6, "LDA": -1.71}, "thickness_coupling_kt2_percent": {"r²SCAN+rVV10": 8.6, "r²SCAN": 7.9, "PBEsol": 9.4, "LDA": 10.3}, "C33_GPa": {"r²SCAN+rVV10": 302, "r²SCAN": 303, "PBEsol": 278, "LDA": 287}, "C11_GPa": {"r²SCAN+rVV10": 355, "r²SCAN": 355, "PBEsol": 333, "LDA": 347}, "C12_GPa": {"r²SCAN+rVV10": 168, "r²SCAN": 165, "PBEsol": 162, "LDA": 172}, "C13_GPa": {"r²SCAN+rVV10": 134, "r²SCAN": 131, "PBEsol": 132, "LDA": 141}, "C44_GPa": {"r²SCAN+rVV10": 93, "r²SCAN": 94, "PBEsol": 85, "LDA": 89}, "sound_speed_along_c_km_per_s": {"r²SCAN+rVV10": 9.8, "r²SCAN": 9.81, "PBEsol": 9.47, "LDA": 9.55}, "gap_eV": {"r²SCAN+rVV10": 4.08, "r²SCAN": 4.11, "PBEsol": 3.65, "LDA": 3.64, "HSE06": 4.99}, "lattice_constants_A": {"r²SCAN+rVV10": [3.156, 5.095], "r²SCAN": [3.159, 5.105], "PBEsol": [3.162, 5.095], "LDA": [3.139, 5.049]}, "what_explains_them_in_r²SCAN+rVV10": {"c_over_a": 1.615, "mean_u": 0.3822, "least_and_most_buckling_of_a_column_A": [0.41, 0.68], "volume_per_cation_site_A3": 21.97, "density_g_per_cm3": 3.437, "by_element": {"Al": {"coordination": 4.0, "bond_A": 1.886, "bader_charge_e": 2.5, "born_charge_11_33_e": [2.6, 2.71], "shift_against_N_pm_per_MV_per_cm": 0.22, "shift_against_N_pm_per_percent_of_strain": 0.74}, "Sc": {"coordination": 4.0, "bond_A": 2.054, "bader_charge_e": 1.87, "born_charge_11_33_e": [3.01, 3.18], "shift_against_N_pm_per_MV_per_cm": 0.35, "shift_against_N_pm_per_percent_of_strain": 2.13}, "N": {"coordination": 3.8, "bond_A": 1.914, "bader_charge_e": -2.34, "born_charge_11_33_e": [-2.7, -2.83]}}, "mean_stress_in_the_plane_GPa": -7.5, "effective_polar_frequency_11_33_per_cm": [649, 559], "ions'_part_of_the_permittivity_33": {"linear": 5.98, "between fields of ±1 MV/cm": 5.97}, "with_the_ions_clamped": {"e33_C_per_m2": -0.63, "C33_GPa": 422}, "ions'_part_of_e33_C_per_m2": {"linear": 2.29, "between strains of ±0.5%": 2.29}}}}, "changes": {"from": "AlN with Sc on 25% of the cation sites, as a (0001) film at 0% biaxial strain", "the wurtzite phase's static permittivity along c": {"r²SCAN+rVV10": -1.01, "r²SCAN": -0.99, "PBEsol": -1.15, "LDA": -1.15, "methods_agree_on_the_sign": "yes"}, "the wurtzite phase's e33, in C/m²": {"r²SCAN+rVV10": -0.59, "r²SCAN": -0.58, "PBEsol": -0.65, "LDA": -0.67, "methods_agree_on_the_sign": "yes"}, "the wurtzite phase's d33 with its plane clamped, in pm/V": {"r²SCAN+rVV10": -3.57, "r²SCAN": -3.42, "PBEsol": -4.37, "LDA": -4.49, "methods_agree_on_the_sign": "yes"}, "the wurtzite phase's thickness coupling kt², in %": {"r²SCAN+rVV10": -7.5, "r²SCAN": -7.2, "PBEsol": -8.7, "LDA": -9.3, "methods_agree_on_the_sign": "yes"}, "the wurtzite phase's C33, in GPa": {"r²SCAN+rVV10": 54, "r²SCAN": 52, "PBEsol": 54, "LDA": 57, "methods_agree_on_the_sign": "yes"}}, "r²SCAN+rVV10_structure_of_the_wurtzite_phase": {"cell_A": [[9.467, 0.0, 0.0], [0.0, 10.932, 0.0], [0.0, 0.0, 10.191]], "fractional_positions": {"Al": "0.9992 0.0040 0.9987; 0.1609 0.2519 0.0022; 0.9986 0.1637 0.2500; 0.1619 0.4134 0.2474; 0.9934 0.0017 0.5017; 0.1539 0.2535 0.4996; 0.9947 0.1683 0.7509; 0.1574 0.4156 0.7528; 0.9988 0.4987 0.9972; 0.0014 0.6698 0.2534; 0.1575 0.9203 0.2578; 0.9947 0.4991 0.5039; 0.1563 0.7524 0.5035; 0.9916 0.6646 0.7469; 0.1587 0.9187 0.7460; 0.3291 0.1735 0.2609; 0.5037 0.4106 0.2559; 0.5084 0.2490 0.4969; 0.3318 0.4959 0.0063; 0.5030 0.7483 0.9961; 0.5064 0.9212 0.2578; 0.5096 0.7507 0.5057; 0.5052 0.9139 0.7449; 0.8360 0.2488 0.9978; 0.6704 0.1616 0.2582; 0.6745 0.9977 0.5026; 0.8341 0.2494 0.5041; 0.6745 0.1638 0.7451; 0.8372 0.4162 0.7516; 0.6679 0.5025 0.9972; 0.8368 0.7483 0.9973; 0.8385 0.9187 0.2525; 0.6753 0.5015 0.5059; 0.8343 0.7505 0.5025; 0.6762 0.6703 0.7520; 0.8392 0.9155 0.7477", "Sc": "0.1549 0.7503 0.9961; 0.3312 0.9985 0.0085; 0.5045 0.2534 0.0062; 0.3329 0.9966 0.4850; 0.3281 0.1644 0.7398; 0.5050 0.4164 0.7444; 0.3333 0.6711 0.2462; 0.3280 0.4959 0.4896; 0.3317 0.6695 0.7454; 0.6733 0.9954 0.9956; 0.8367 0.4136 0.2470; 0.6694 0.6711 0.2452", "N": "0.0002 0.0026 0.1875; 0.1620 0.2483 0.1907; 0.9954 0.1645 0.4378; 0.1446 0.4119 0.4311; 0.9973 0.0056 0.6879; 0.1472 0.2566 0.6849; 0.9992 0.1685 0.9390; 0.1644 0.4164 0.9420; 0.0124 0.5100 0.1823; 0.1559 0.7607 0.1980; 0.9964 0.6632 0.4415; 0.1457 0.9124 0.4407; 0.9984 0.5006 0.6909; 0.1473 0.7556 0.6910; 0.9841 0.6553 0.9302; 0.1560 0.9257 0.9305; 0.3315 0.0034 0.2233; 0.5024 0.2439 0.2110; 0.3289 0.1853 0.4484; 0.5185 0.4138 0.4432; 0.3327 0.9825 0.6897; 0.5142 0.2400 0.6813; 0.3236 0.1739 0.9436; 0.5000 0.4288 0.9450; 0.3343 0.4839 0.1980; 0.5010 0.7685 0.1793; 0.3330 0.6830 0.4551; 0.5199 0.9099 0.4409; 0.3182 0.4917 0.6890; 0.5175 0.7516 0.6893; 0.3394 0.6600 0.9548; 0.4988 0.9063 0.9285; 0.6703 0.9998 0.2009; 0.8325 0.2357 0.1844; 0.6726 0.1627 0.4443; 0.8333 0.4143 0.4508; 0.6728 0.9980 0.6918; 0.8341 0.2516 0.6905; 0.6786 0.1708 0.9289; 0.8333 0.4146 0.9433; 0.6561 0.4942 0.1817; 0.8483 0.7582 0.1839; 0.6707 0.6647 0.4486; 0.8354 0.9145 0.4406; 0.6838 0.5088 0.6916; 0.8351 0.7532 0.6882; 0.6703 0.6682 0.9428; 0.8502 0.9085 0.9332"}}, "run_times": ["one phase's search with PET-MAD, and its r²SCAN+rVV10 relaxations in our DFT code (96 atoms): 156 s on 4 vCPUs (AMD EPYC).", "one phase's search with PET-MAD, and its r²SCAN+rVV10 relaxations in our DFT code (96 atoms): 131 s on 8 vCPUs (AMD EPYC).", "one phase's r²SCAN+rVV10 relaxations in our DFT code as a clamped film, with starts and steps from PET-MAD (96 atoms): 152 s on 4 vCPUs (AMD EPYC).", "r²SCAN+rVV10 relaxations and responses to fields and strains, for 1 phase, in our DFT code (96 atoms): 747 s on 8 vCPUs (AMD EPYC).", "the phases relaxed again in r²SCAN, in our DFT code, with steps from PET-MAD (96 atoms): 93 s on 4 vCPUs (AMD EPYC).", "r²SCAN relaxations and responses to fields and strains, for 1 phase, in our DFT code (96 atoms): 488 s on 8 vCPUs (AMD EPYC).", "the phases relaxed again in PBEsol, in our DFT code, with steps from PET-MAD (96 atoms): 61 s on 4 vCPUs (AMD EPYC).", "PBEsol relaxations and responses to fields and strains, for 1 phase, in our DFT code (96 atoms): 319 s on 8 vCPUs (AMD EPYC).", "the phases relaxed again in LDA, in our DFT code, with steps from PET-MAD (96 atoms): 88 s on 4 vCPUs (AMD EPYC).", "LDA relaxations and responses to fields and strains, for 1 phase, in our DFT code (96 atoms): 279 s on 8 vCPUs (AMD EPYC).", "HSE06 single points in our DFT code, with a search for lower electronic states (96 atoms): 11 s on one H200."]}